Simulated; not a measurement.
{"formula": "TaSe5", "space_group": "Cmcm", "property": "optical response and colour of a metal", "method": {"name": "r²SCAN+rVV10", "program": "dft", "known_error": "In our tests on 21 metals, its reflectance near 633 nm missed the measured one by 4 percentage points in the median, but by 19 to 28 in copper, TiN and AuAl₂, and in an earlier test by 38 in VN."}, "notes": ["The spectrum is that of independent particles, without local fields or spin–orbit coupling. The free electrons' damping isn't calculated, but taken as 0.1 eV. The transitions between bands are smeared by 0.1 eV, and their lifetimes, which would smooth peaks and dips, are left out.", "Local fields would change ε most for light polarised perpendicular to its layers.", "The lowest plasmon is taken as the first energy at which ε₁ rises through zero with an ε₂ under 2, or under 5 if that zero is sharp. The strongest peak of energy loss can lie far higher. Over 8 eV ε₁ often grazes zero, so the plasmon can be many eV wide, and another zero could have counted. Its energy hasn't been tested against measurement."], "structure": {"cell": {"a": 3.525, "b": 13.476, "c": 12.545}, "sites": [["Ta", "4c", 0, 0.2001, 0.25], ["Se", "4c", 0, 0.8427, 0.25], ["Se", "8f", 0, 0.2918, 0.063], ["Se", "8f", 0, 0.4215, 0.657]], "relaxed_in": "r²SCAN+rVV10", "starting_structure": "a calculated one from the Alexandria database"}, "values": {"unscreened_plasma_energy_of_free_electrons_eV": 3.54, "least_unscreened_plasma_energy_over_polarisations_eV": 0.67, "polarisation_of_plasmon_and_onset": "along c", "lowest_plasmon_eV": 19.97, "interband_onset_eV": null, "reflectance_percent": {"450 nm": 31, "550 nm": 36, "633 nm": 43, "650 nm": 44}, "permittivity_at_633_nm": {"ε1": 0.51, "ε2": 6.6}, "dip_in_reflectance": {"wavelength_nm": 410, "reflectance_percent": 27}, "interband_ε2": {"0.5 eV": 44, "0.75 eV": 32, "1 eV": 15, "1.25 eV": 11, "1.5 eV": 9.2, "2 eV": 6.2, "3 eV": 5.2, "5 eV": 8.7}, "colour_CIELAB": {"L*": 67, "a*": 2, "b*": 8, "C*": 8}, "sunlight_absorbed_by_an_opaque_piece_percent": 56, "daylight_through_a_10_nm_film_percent": 50, "width_of_hyperbolic_range_eV": 0.11, "absorption_of_a_small_sphere_in_water_um2_per_um3": {"400 to 700 nm": 19, "700 to 1350 nm": 5.9}, "mean_interband_ε2_from_800_to_2500_nm": 21}, "ground_state": {"method": "r²SCAN+rVV10", "program": "dft", "energy_above_hull_meV_per_atom": 74, "magnetic_order": "none"}, "notes_on_the_results": {"notes": ["A reflectance is a flat surface's at normal incidence, and the colour is that of its mirror reflection in daylight. They and ε are means over polarisations. The film is free-standing, and the sunlight is AM1.5G. The sphere is far smaller than the wavelength, and a value for a range is a mean over photon energy. The dip is the lowest clear local minimum from 390 to 750 nm, and its place is only rough.", "The crystal is so anisotropic that the film is calculated from the whole tensor of ε, and not from its mean. The film's value is the daylight that passes through flat grains which are much wider than the wavelength, averaged over all their orientations, for unpolarised light that falls face on. A single crystal 10 nm thick would pass 41 to 59%, depending on its orientation. A film whose grains are far smaller than its thickness would pass 50%, by Bruggeman's effective medium. We haven't tested either model of the grains against a measured film, and grains of a size between them can give a value outside both.", "The free electrons' plasma energy is 3.54 eV (4.0 along a, 0.7 along b and 4.6 along c). The plasmon is given for light polarised along c, where the crystal conducts best. That polarisation's ε₁ first rises through zero at 2.16 eV, but with an ε₂ of 7.7 that is too damped to count as a plasmon. The lowest zero that is sharp, or has little loss, is the plasmon at 19.97 eV.", "Up to 8 eV, the mean ε₂ of the transitions between bands has local peaks of 49 at 0.6 eV and 11 at 4.2 eV. For light polarised along c, the ε₂ of the transitions between bands is already over 1 at 0.3 eV, the lowest energy that is looked at, so no onset is given. A clear window, in which it stays under 1 just above the plasmon, is looked for only where the plasmon lies under 5 eV.", "At 633 nm, by axis, ε is −5.1 + 9.2i along a, 8.9 + 1.1i along b and −2.3 + 9.4i along c. Depending on the polarisation, it reflects 55% along a, 25% along b and 47% along c, a contrast of 30 points.", "Between 0.5 and 5 eV, a small sphere of it in water absorbs with its most prominent peak at 2.71 eV, where its cross-section for each volume is 23 μm² per μm³ and ε is −0.18 + 5.2i for the polarisation that absorbs most. By 5 eV that cross-section has risen further, to 46. The sphere's plasmon needs ε₁ near −3.5 and a small ε₂.", "From 0.83 eV to 0.94 eV the crystal is hyperbolic: ε₁ is negative for one polarisation and positive for another, and in both larger in size than ε₂. The loss matters least at 0.88 eV, where ε is −30 + 31i along a, 6.4 + 1.7i along b and −30 + 29i along c. Its lower end is set by the negative ε₁, and just beyond it ε is −36 + 36i along c. Its upper end is set by the negative ε₁, and just beyond it ε is −25 + 25i along c."]}, "run_times": {"this_property": ["r²SCAN+rVV10 single point with independent-particle optics (12 atoms, 192 k-points, 93 empty bands): 19 min on 16 vCPUs (AMD EPYC)."]}}